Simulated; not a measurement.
{"formula": "TlRuTeO6", "space_group": "P312", "property": "Mössbauer parameters", "of": {"nucleus": "99Ru"}, "method": {"name": "r²SCAN", "program": "dft", "known_error": "In our tests its isomer shifts missed 11 measured ones by 0.06 mm/s on average, of a range of 1.9."}, "notes": ["The parameters are for atoms at rest. Velocities are for the γ ray of 89.4 keV. The coupling is eQVzz, for the excited level's tabulated quadrupole moment Q of +231 mb (Stone, IAEA, INDC(NDS)-0833, 2021).", "The hyperfine field rests on the calculated magnetic order, leaves out its orbital and dipolar parts, which can be as large, and isn't given as a value. In our tests on two oxides, with parallel spins, it was 0.9 and 2.9 times the measured one.", "The isomer shift is against Ru metal, from the density at the nucleus by a straight line that is fitted to the measured shifts of 11 sites. Four of those are complex ions, which we calculated in salts of our own choice. We haven't compared this nucleus's calculated couplings with measured ones.", "Spin–orbit coupling is left out, which can move the gradients at and beside Tl and Te. In our tests it moved some heavy elements' by next to nothing, and Bi's in Bi₂Se₃ by over half.", "The gradients are those of the magnetic state, whose order, uneven filling of the orbitals or slight distortion can give a site a gradient or an asymmetry that the structure's symmetry forbids.", "The gradient at Ru depends on how its open d shell is filled, which spin–orbit coupling, left out here, can change. In our tests on four salts of Fe with nearly degenerate d orbitals, the splittings were mostly 1.6 to 3 times too large.", "The remaining notes are on the crystal's structure and ground state.", "The magnetic orders were compared without spin–orbit coupling, which is strong on Ru, and can change which is lowest.", "r²SCAN can choose the wrong magnetic order, or give one to a crystal that really has none."], "caution": "The crystal's structure or ground state is in some doubt; see the notes after the results.", "values": {"sites": {"Ru": {"isomer_shift_mm_per_s": 0.03, "quadrupole_coupling_mm_per_s": 0.23, "Vzz_1e21_V_per_m2": 2.95, "asymmetry": 0.2, "Vzz_axis": "along c", "contact_hyperfine_field_T": null}}}, "structure": {"cell": {"a": 5.202, "c": 6.176}, "sites": [["Tl", "1a", 0, 0, 0], ["Ru", "1d", "1/3", "2/3", 0.5], ["Te", "1f", "2/3", "1/3", 0.5], ["O", "6l", -0.0015, 0.3789, 0.6748]], "relaxed_in": "r²SCAN", "starting_structure": "a calculated one from the Alexandria database"}, "ground_state": {"method": "r²SCAN", "program": "dft", "energy_above_hull_meV_per_atom": 24, "magnetic_order": "antiferromagnetic", "kind_of_order_is_decided_in_this_method": false}, "notes_on_the_results": {"notes": ["At Ru the calculation gives a contact hyperfine field of size 46.0 T.", "By Löwdin's projections, Ru's d orbitals hold 5.95 electrons, and dxy + dx²−y² − (dxz + dyz)/2 − dz² is +0.04, with z along the axis of Vzz. These counts move charge from anions to cations, so they compare only between sites with like neighbours, and to about 0.03 electron. A positive imbalance makes Vzz more positive, but uneven p orbitals, which aren't counted, often outweigh it.", "The remaining notes are on the crystal's structure and ground state.", "The magnetic order is undecided, since the states that were compared may fill their orbitals differently.", "Without a U, the gap in r²SCAN of a compound with moments on an open d shell can be several times too narrow."]}, "run_times": {"this_property": ["r²SCAN single point with electric field gradients (18 atoms, 135 k-points, spin-polarised): 30 s on 16 vCPUs (Intel Xeon).", "r²SCAN single point (18 atoms, 135 k-points, spin-polarised): 37 s on 16 vCPUs (Intel Xeon).", "Together these used 18 vCPU-minutes."]}}